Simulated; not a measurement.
{"formula": "SrZnMn(PO4)2", "space_group": "P-1", "property": "magnetic ground state among collinear orders", "method": {"name": "r²SCAN+U (U = 1.7 eV on Mn)", "program": "dft", "known_error": "On oxides and halides with a U in our tests, it told rightly whether a magnet has a net moment or is an antiferromagnet in 158 of 184, missed measured ordered moments by 0.3 μB on average, and gave an order to 10 of 11 that really have none. Its competing phases and elements may have used one too. Put on one zero, their energies agreed within 0.13 meV per atom in nine of ten, but about one magnetic run in fifty ended in another state."}, "notes": ["The moments are spins alone, and a site's is that within a sphere whose radius is about 0.4 of its atom's shortest bond.", "In our tests on oxides of divalent Mn or Ni, the gap in r²SCAN with a U was mostly too narrow, by up to 1.8 eV."], "caution": "Some of these results are doubtful; see the notes after them.", "structure": {"cell": {"a": 5.463, "b": 6.906, "c": 9.427, "alpha": 110.5, "beta": 102.04, "gamma": 97.72}, "sites": [["Sr", "2i", 0.2395, 0.2988, 0.047], ["Zn", "2i", 0.0059, 0.1202, 0.3583], ["Mn", "2i", 0.3731, 0.6665, 0.4415], ["P", "2i", 0.164, 0.4831, 0.7021], ["P", "2i", 0.3909, 0.9176, 0.2236], ["O", "2i", 0.016, 0.2527, 0.5841], ["O", "2i", 0.0422, 0.3811, 0.3063], ["O", "2i", 0.2044, 0.9493, 0.0936], ["O", "2i", 0.2627, 0.5025, 0.8695], ["O", "2i", 0.3234, 0.6935, 0.22], ["O", "2i", 0.3289, 0.0311, 0.7839], ["O", "2i", 0.3582, 0.0732, 0.3836], ["O", "2i", 0.3867, 0.5554, 0.6405]], "relaxed_in": "r²SCAN+U (U = 1.7 eV on Mn)", "starting_structure": "a calculated one from the Materials Project"}, "values": {"magnetic_order": "antiferromagnetic", "kind_of_order_is_decided_in_this_method": true, "net_moment_μB_per_formula_unit": 0.0, "site_moments_μB": {"Mn": [4.17, -4.17]}, "list_of_orders": [{"order": "the ground state's order (spins opposed in all of the Mn–Mn pairs at 3.23 Å, all at 4.29 Å, none at 4.93 Å and all at 7.82 Å)", "energy_meV_per_magnetic_atom": -4.4}, {"order": "spins opposed in all of the Mn–Mn pairs at 3.23 Å, all at 4.29 Å, none at 4.93 Å and none at 7.82 Å", "energy_meV_per_magnetic_atom": -4.4}, {"order": "spins opposed in all of the Mn–Mn pairs at 3.23 Å, none at 4.29 Å, none at 4.93 Å and all at 7.82 Å", "energy_meV_per_magnetic_atom": -3.8}, {"order": "spins opposed in all of the Mn–Mn pairs at 3.23 Å, none at 4.29 Å, none at 4.93 Å and none at 7.82 Å", "energy_meV_per_magnetic_atom": -3.8}, {"order": "parallel spins", "energy_meV_per_magnetic_atom": 0}]}, "ground_state": {"method": "r²SCAN+U", "program": "dft", "energy_above_hull_meV_per_atom": 14}, "notes_on_the_results": {"notes": ["By their coarse meshes of k-points, the list's energies can be several meV off.", "Spins are opposed in all of the Mn–Mn pairs at 3.23 Å and in all at 4.29 Å. The spins form (101) layers 1.5 to 2.5 Å apart, two up and two down.", "This is the lowest state found from 16 collinear starts. The list's distances and energies, per Mn, are from rougher runs with fewer k-points, on the structure relaxed from parallel spins. With the full k-points, and relaxed only where that promised a gain, this state lies 4.4 meV per Mn below parallel spins. Relaxing this order promised next to no gain, so its structure is the one to which the parallel start relaxed. The list leaves out further states, from −3.4 up."]}}